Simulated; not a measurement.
{"formula": "PtCrSbO6", "space_group": "P4_2nm", "property": "dielectric response", "method": {"name": "r²SCAN+U (U = 1 eV on Cr) finite displacements for the vibrations and the Born charges, by forces and Berry phases, and PBEsol+U (U = 2.8 eV on Cr) perturbation theory for the electronic permittivity, at 0 K, in its magnetic order", "program": "dft", "known_error": "In our tests on magnetic insulators, nearly all with a U, PBEsol's electronic permittivity on its own structures was typically 17% above the measured one (17 crystals, whose mean errors ran from 5 to 40%), and in CrN, where it stood in as it does here, both permittivities were about 35% above those of one measured film."}, "notes": ["The indices and the reflectance, at normal incidence, hold well below the gap and above the vibrations, and the polarisability is by Clausius and Mossotti's relation. A single permittivity is a mean over directions, and the single index and the reflectance follow from the mean electronic permittivity. The principal indices are listed lowest first, and the birefringence is their spread.", "Tensors have x along a and y in the plane of a and b, and a Born tensor is that of the atom at its site's listed position, with a row for each direction of the field. An element's sites are numbered in the structure's order.", "The listed frequencies are harmonic, at Γ and transverse, with each degenerate set given once. Stability away from Γ wasn't calculated.", "The static permittivity is for a cell that keeps its shape, so it leaves out any part from a piezoelectric strain.", "The values leave out spin–orbit coupling.", "The remaining notes are on the crystal's structure and ground state.", "In our tests on oxides, the gap in r²SCAN with a U missed measured ones by 0.5 eV on average, and was about as often too wide as too narrow.", "r²SCAN+U can choose the wrong magnetic order, or give one to a crystal that really has none."], "caution": "Some of these results are doubtful; see the notes after them.", "structure": {"cell": {"a": 4.579, "c": 9.303}, "sites": [["Pt", "2a", 0, 0, 0], ["Cr", "2a", 0, 0, 0.3335], ["Sb", "2a", 0, 0, 0.6657], ["O", "4c", 0.1924, 0.1924, 0.1694], ["O", "4c", 0.1917, 0.1917, 0.4995], ["O", "4c", 0.194, 0.194, 0.8314]], "relaxed_in": "r²SCAN+U (U = 1 eV on Cr)", "starting_structure": "a calculated one from the Alexandria database"}, "values": {"static_permittivity": 11.5, "electronic_permittivity": 6.71, "ionic_permittivity": 4.75, "refractive_index": 2.59, "principal_refractive_indices": [2.511, 2.511, 2.744], "birefringence": 0.233, "reflectance_below_the_gap": 0.196, "electronic_polarisability_Å3_per_formula_unit": 15.3, "static_permittivity_tensor": [[11.5, 0, 0], [0, 11.5, 0], [0, 0, 11.3]], "electronic_permittivity_tensor": [[6.31, 0, 0], [0, 6.31, 0], [0, 0, 7.53]], "born_charges_e": [{"site": "Pt", "mean": 3.12, "tensor": [[2.91, -0.88, 0], [-0.88, 2.91, 0], [0, 0, 3.55]]}, {"site": "Cr", "mean": 3.38, "tensor": [[3.23, -0.78, 0], [-0.78, 3.23, 0], [0, 0, 3.69]]}, {"site": "Sb", "mean": 5.32, "tensor": [[5.29, -0.91, 0], [-0.91, 5.29, 0], [0, 0, 5.39]]}, {"site": "O1", "mean": -2.04, "tensor": [[-1.84, -0.9, -0.13], [-0.9, -1.84, -0.13], [-0.28, -0.28, -2.46]]}, {"site": "O2", "mean": -2.0, "tensor": [[-2.13, -1.15, 0.03], [-1.15, -2.13, 0.03], [-0.16, -0.16, -1.75]]}, {"site": "O3", "mean": -1.87, "tensor": [[-1.75, -0.8, 0.28], [-0.8, -1.75, 0.28], [0.27, 0.27, -2.11]]}], "infrared_active_frequencies_cm-1": [124, 162, 211, 240, 280, 285, 286, 306, 329, 362, 528, 562, 578, 583, 591, 613, 622, 631, 682, 698, 754, 788], "permittivity_that_each_adds": [0.0, 0.01, 0.51, 0.25, 0.03, 0.15, 0.43, 0.06, 0.78, 0.0, 0.03, 0.01, 1.08, 0.01, 0.02, 0.28, 0.0, 0.55, 0.52, 0.01, 0.0, 0.0], "other_optical_frequencies_cm-1": [91, 182, 205, 244, 254, 305, 331, 339, 344, 584, 659, 666, 712, 761, 790], "highest_polar_longitudinal_frequency_cm-1": 788}, "ground_state": {"method": "r²SCAN+U", "program": "dft", "energy_above_hull_meV_per_atom": 0, "magnetic_order": "antiferromagnetic"}, "notes_on_the_results": {"notes": ["Perturbation theory here doesn't take r²SCAN with spin, so the electronic permittivity is PBEsol+U's, on the same structure. HSE06 gave no electronic permittivity. The response to a field didn't converge with the k-points of our usual mesh, and no finer one was run. So PBEsol stood in for HSE06, with a U of 2.8 eV on Cr. In our tests PBEsol+U's value was 8 to 34% above HSE06's in seven magnets, and 81% in one with a narrow gap, so it doesn't compare well with another crystal's in HSE06.", "Of the 4.75 that the ions add to the mean permittivity, 1.08 comes from the vibration at 578 cm⁻¹ (kinetic energy 78% O and 11% Cr), 0.78 from that at 329 cm⁻¹ (51% Cr, 18% O, 18% Sb and 13% Pt) and 0.55 from that at 631 cm⁻¹ (93% O). The lowest vibration that adds 0.1 or more is at 211 cm⁻¹ (52% O, 36% Sb and 12% Pt), and adds 0.51. The polar vibrations' mean frequency, weighted by what each adds and taken over inverse squares, is 354 cm⁻¹.", "The lowest optical vibration's kinetic energy is 100% O, and the highest one's 99% O.", "For comparison, the crystal was relaxed again and calculated wholly in PBEsol, with a U of 2.8 eV on Cr. Its volume there is 0.2% smaller. Its gap on the k-mesh is then 1.07 eV. That gives a mean electronic permittivity of 6.74 and a static one of 11.6, with the lowest vibration at 53 cm⁻¹. That relaxation, and any run in PBEsol with phonons or Berry phases, count in this record's times, but not in its values.", "A separate calculation in HSE06, on the structure that is given, and free to go on to a finer k-mesh, gave a mean electronic permittivity of 5.33."]}, "run_times": {"this_property": ["r²SCAN+U finite-difference Γ-point phonons with their ground state (36 atoms, 36 k-points, spin-polarised): 7.0 min on 16 vCPUs (AMD EPYC).", "r²SCAN+U single point with Berry-phase polarisation, 22 runs (36 atoms, 5×5×5 k-mesh, spin-polarised): 27 s to 2.4 min each on 16 vCPUs (AMD EPYC), summing to 32 min.", "HSE06 single point (36 atoms, 16 k-points, spin-polarised): 60 s on 16 vCPUs (AMD EPYC).", "HSE06 DFPT permittivity and Born charges with their ground state (36 atoms, 16 k-points, spin-polarised): 26 min on 32 vCPUs (AMD EPYC).", "PBEsol+U single point (36 atoms, 32 k-points, spin-polarised): 27 s on 4 vCPUs (AMD EPYC).", "PBEsol+U single point, 2 runs (36 atoms, 100 k-points, spin-polarised): 18 to 19 s each on 16 vCPUs (AMD EPYC).", "PBEsol+U single point with band energies, 4 runs (36 atoms, 100 k-points, spin-polarised): from 31 s (bands at 22 k-points) to 51 s (bands at 40 k-points) on 16 vCPUs (AMD EPYC), summing to 2.6 min.", "PBEsol+U DFPT permittivity and Born charges with their ground state (36 atoms, 75 k-points, further k-points of its own for the field's response, spin-polarised): 2.2 min on 16 vCPUs (AMD EPYC).", "PBEsol+U relaxation (36 atoms, 32 k-points, spin-polarised, 6 steps): 19 s on 16 vCPUs (AMD EPYC).", "PBEsol+U DFPT Γ-point phonons, permittivity and Born charges with their ground state (36 atoms, 75 k-points, further k-points of its own for the field's response, spin-polarised): 6.6 min on 16 vCPUs (AMD EPYC).", "Together these used 28 vCPU-hours."]}}